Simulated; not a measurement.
{"formula": "Zr8FeIr3", "space_group": "C222", "property": "Bader charges", "method": {"name": "r²SCAN, with Bader's analysis of the density", "program": "our DFT code", "known_error": "In our tests on over 100 crystals, our DFT code's and VASP's mean charges of an element differed by 0.01 e in the median, and by about 0.3 e at most, in perchlorates, where our DFT code's match a calculation with all the electrons."}, "notes": ["Sites are numbered by element in the order of the structure's list, and are given only where an element's atoms differ by 0.05 e or more.", "A Bader charge is not an oxidation state: in a salt it's usually smaller, and in an alloy it also counts how the atoms share the space.", "Our own script averages the atoms' charges, and gives any maximum of the density on a bond between two like atoms of a non-metal or metalloid to those atoms.", "Electrons between the atoms, as in an electride, count as an atom's unless the density has a maximum there.", "The values leave out spin–orbit coupling.", "The remaining notes are on the crystal's structure and ground state.", "r²SCAN puts the magnetic metals Cr, Fe and Co too low in energy beside many of their compounds, so one that has been made can seem unstable, most of all where that element is among its competing phases.", "r²SCAN can give a metal moments that are too large, or that the real one lacks, and can choose the wrong order."], "caution": "The crystal's structure or ground state is in some doubt; see the notes after the results.", "values": {"mean_charges_e": {"Zr": 1.1, "Fe": -1.55, "Ir": -2.43}, "charges_of_unlike_sites_e": {"Zr1": 1.02, "Zr2": 1.19, "Zr3": 1.1, "Ir1": -2.62, "Ir2": -2.32, "Ir3": -2.33}, "mean_basin_volumes_Å3": {"Zr": 17.6, "Fe": 20.3, "Ir": 26.7}}, "structure": {"cell": {"a": 5.775, "b": 9.138, "c": 9.14}, "sites": [["Zr", "4k", 0.25, 0.25, 0.0738], ["Zr", "4k", 0.25, 0.25, 0.4239], ["Zr", "8l", 0.247, 0.0745, 0.7541], ["Fe", "2a", 0, 0, 0], ["Ir", "2b", 0, 0.5, 0], ["Ir", "2c", 0.5, 0, 0.5], ["Ir", "2d", 0, 0, 0.5]], "relaxed_in": "r²SCAN", "starting_structure": "a calculated one, made by putting other elements into a structure from the Materials Project or the Crystallography Open Database and relaxing it with the learned potential PET-OMat"}, "ground_state": {"method": "r²SCAN", "program": "our DFT code", "energy_above_hull_meV_per_atom": 52, "magnetic_order": "antiferromagnetic"}, "notes_on_the_results": {"notes": ["The remaining notes are on the crystal's structure and ground state.", "In its magnetic order, a distortion shifts atoms by up to 0.02 Å, which is averaged out in the structure that is given."]}, "run_times": {"this_property": ["Our DFT code, r²SCAN single point with Bader charges, 2 runs (24 atoms, 192 k-points, spin-polarised): 3.4 to 14 min each on 16 vCPUs (AMD EPYC)."]}}